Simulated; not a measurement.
{"formula": "DyCd2", "space_group": "P6/mmm", "property": "Bader charges", "method": {"name": "r²SCAN, with Bader's analysis of the density", "program": "our DFT code", "known_error": "In our tests on ten compounds of lanthanides with 4f in the core, our DFT code's charge on the lanthanide was 0.03 to 0.08 e higher than VASP's, and no other element's differed by more."}, "notes": ["A Bader charge is not an oxidation state: in a salt it's usually smaller, and in an alloy it also counts how the atoms share the space.", "Our own script averages the atoms' charges, and gives any maximum of the density on a bond between two like atoms of a non-metal or metalloid to those atoms.", "Electrons between the atoms, as in an electride, count as an atom's unless the density has a maximum there.", "The remaining notes are on the crystal's structure and ground state.", "Dy is calculated as trivalent, with its 4f electrons held in the core, so their moment and levels are left out. Its PAW file is pslibrary's, regenerated with an added f projector that was set by agreement with VASP."], "structure": {"cell": {"a": 4.897, "c": 3.467}, "sites": [["Dy", "1a", 0, 0, 0], ["Cd", "2d", "1/3", "2/3", 0.5]], "relaxed_in": "r²SCAN", "starting_structure": "a calculated one from the Materials Project"}, "values": {"mean_charges_e": {"Dy": 1.41, "Cd": -0.71}, "mean_basin_volumes_Å3": {"Dy": 19.5, "Cd": 26.3}}, "ground_state": {"method": "r²SCAN", "program": "our DFT code", "energy_above_hull_meV_per_atom": 0, "magnetic_order_without_4f_moments": "none"}, "notes_on_the_results": {"notes": ["The remaining notes are on the crystal's structure and ground state.", "An estimate puts this formula's other structure higher. It rests on a stored DFT result in our DFT code's r²SCAN+rVV10, shifted by a fit to the scale of our DFT code's r²SCAN. Only the shift depends on a structure that a learned potential relaxed."]}, "run_times": {"this_property": ["Our DFT code, r²SCAN single point with Bader charges (3 atoms, 3,724 k-points): 13 s on 4 vCPUs (AMD EPYC)."]}}